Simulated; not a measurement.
{"formula": "Zr5FeZn2", "space_group": "Pbam", "property": "relaxed structure and formation energy", "method": {"name": "r²SCAN", "program": "dft", "known_error": "On magnetic metals in our tests, it missed measured formation enthalpies by 0.08 eV per atom and volumes by 2% on average. Its competing phases and elements may have used any of our builds. Put on one zero, their energies agreed within 0.13 meV per atom in nine of ten, but about one magnetic run in fifty ended in another state."}, "notes": ["A learned potential took the relaxation's first steps, and DFT finished it. No distortion of lower symmetry was looked for, except any that an order of spins or orbitals brings, so the crystal may be unstable against one.", "The hull is built from a list of measured and predicted phases of these elements, in the same method. Most of those were relaxed by a learned potential and then loosely by DFT, which in a few left the potential's cell as it was.", "In our tests the cohesive energies of 22 transition metals missed by 0.4 eV per atom on average, and a compound carries its elements' errors in proportion.", "The states at the Fermi level are averaged over about 0.1 eV.", "A label such as Zr1 counts that element's sites, in the structure's order.", "The formation energy is relative to ω-Zr (lower in r²SCAN than its usual form), ferromagnetic bcc Fe and hcp Zn.", "Our list of phases has no other structure of this formula, so none was compared.", "r²SCAN puts the magnetic metals Cr, Fe and Co too low in energy beside many of their compounds, so one that has been made can seem unstable, most of all where that element is among its competing phases. In our tests, the formation energies of CoSb, Co₂P, Zr₂Co, HfCo₂, FeGe, FeSi and Cr₃Si lay about 0.1 to 0.2 eV per atom above measured ones, but those of Pt's alloys with Cr or Fe (CrPt₃, FePt, FePt₃ and Fe₃Pt) lay about as far below."], "caution": "Some of these results are doubtful; see the notes after them.", "structure": {"cell": {"a": 6.862, "b": 10.806, "c": 4.217}, "sites": [["Zr", "2a", 0, 0, 0], ["Zr", "4g", 0.1464, 0.2895, 0], ["Zr", "4h", 0.1867, 0.5688, 0.5], ["Fe", "2c", 0, 0.5, 0], ["Zn", "4h", 0.0749, 0.8302, 0.5]], "relaxed_in": "r²SCAN", "before_relaxation": {"source": "a calculated one from the Alexandria database", "space_group": "Pbam", "cell": {"a": 6.948, "b": 10.787, "c": 4.217}, "sites": [["Zr", "2a", 0, 0, 0], ["Zr", "4g", 0.1428, 0.2891, 0], ["Zr", "4h", 0.187, 0.5707, 0.5], ["Fe", "2c", 0, 0.5, 0], ["Zn", "4h", 0.0776, 0.8316, 0.5]]}}, "values": {"formation_energy_eV_per_atom": -0.114, "energy_above_hull_meV_per_atom": 84, "cohesive_energy_eV_per_atom": 4.62, "band_gap_eV": 0.0, "states_at_fermi_level_per_eV_per_atom": 0.58, "unenhanced_sommerfeld_coefficient_mJ_per_K2_per_mol_of_atoms": 1.36, "density_g_per_cm3": 6.83, "volume_Å3_per_atom": 19.54, "magnetic_order": "antiferromagnetic", "kind_of_order_is_decided_in_this_method": true, "net_moment_μB_per_formula_unit": 0.0, "dimensions_of_bonding": 3, "is_polar": false, "nearest_neighbours_Å": {"Zr–Fe": 2.49, "Zr–Zn": 2.84}, "neighbours": {"Zr1": "4 Zn at 2.84 Å, 8 Zr (4 at 3.10, 2 at 3.29 and 2 at 3.33 Å) and 2 Fe at 3.43 Å", "Zr2": "1 Fe at 2.49 Å, 4 Zn (2 at 2.88 and 2 at 2.90 Å) and 8 Zr at 3.29 to 3.54 Å", "Zr3": "2 Fe at 2.58 Å (110° apart), 3 Zn (1 at 2.88, 1 at 2.93 and 1 at 3.05 Å) and 7 Zr at 2.96 to 3.47 Å", "Fe": "8 Zr (2 at 2.49, 4 at 2.58 and 2 at 3.43 Å)", "Zn": "9 Zr at 2.84 to 3.05 Å"}, "shortest_distances_of_other_pairs_Å": {"Zn–Zn": 3.81}, "lowest_mixture_of_other_formulas": [{"formula": "ZrZn", "space_group": "Pm-3m", "share_of_atoms": 0.5, "formation_energy_eV_per_atom": -0.322, "structure_is_from": "the Materials Project"}, {"formula": "Zr", "share_of_atoms": 0.312}, {"formula": "ZrFe2", "space_group": "Fd-3m", "share_of_atoms": 0.188, "formation_energy_eV_per_atom": -0.199, "structure_is_from": "the Materials Project"}], "energy_above_that_mixture_meV_per_atom": 84}, "notes_on_the_results": {"notes": ["DFT often gives a metal weak moments that the real one lacks, so this one's may not be real."]}, "run_times": {"relaxation_and_ground_state": ["The learned potential PET-OMat, first guess at the structure, which DFT may not use (16 atoms): 11 s on 4 vCPUs (AMD EPYC).", "r²SCAN single point, 4 runs (16 atoms): from 30 s (168 k-points, light settings) to 66 s (36 k-points, spin-polarised) on 4 vCPUs (Intel Xeon), summing to 3.2 min.", "r²SCAN single point, 23 runs: from 9 s (16 atoms, 288 k-points) to 2.7 min (16 atoms, 288 k-points, spin-polarised) on 16 vCPUs, summing to 17 min.", "r²SCAN relaxation, 10 runs (spin-polarised): from 46 s (16 atoms, 126 k-points, 8 steps) to 2.9 min (32 atoms, 72 k-points, 5 steps) on 16 vCPUs, summing to 20 min.", "r²SCAN single point with band energies (32 atoms, 144 k-points, bands at 90 k-points, spin-polarised): 1.7 min on 16 vCPUs (AMD EPYC).", "Together these used 10 vCPU-hours."]}}